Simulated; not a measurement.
{"formula": "KSr4(BO3)3", "space_group": "Ama2", "property": "spin–orbit splittings at the band edges", "method": {"name": "r²SCAN with spin–orbit coupling", "program": "dft", "known_error": "In our tests on 11 semiconductors with no atom heavier than tellurium, r²SCAN's split-off energies were typically 5% under the measured ones (in Carrier and Wei, arXiv:cond-mat/0403409), while its gaps are usually too narrow, and its spin splittings have had only one test against measurement (Sakano et al., arXiv:1205.3005)."}, "notes": ["The bands, and so the gap, were made self-consistent with spin–orbit coupling, with no atom moved.", "Coordinates of k are in the reciprocal axes of the conventional cell.", "The remaining notes are on the crystal's structure and ground state.", "The gap in r²SCAN is typically 20 to 30% too narrow, by our tests."], "values": {"r²SCAN_gap_without_the_coupling_eV": 4.97, "r²SCAN_gap_with_the_coupling_eV": 4.97, "valence_top_at": "zone-boundary point k = (0, 1, 0)", "conduction_bottom_at": "Γ", "valence_spin_splitting_meV": 0, "valence_spin_splitting_coefficient_α_eV_Å": "under 0.05", "conduction_spin_splitting_meV": 0, "conduction_spin_splitting_coefficient_α_eV_Å": "under 0.05"}, "measured": ["Measured: optical gap 3.91 eV (powder, 298 K, diffuse reflectance)."], "structure": {"cell": {"a": 11.033, "b": 11.971, "c": 6.89}, "sites": [["K", "4b", 0.25, 0.0832, 0.0024], ["Sr", "4a", 0, 0, 0.4566], ["Sr", "4b", 0.25, 0.3544, 0.2362], ["Sr", "8c", 0.0298, 0.2851, 0.6031], ["B", "4a", 0, 0, 0.8867], ["B", "4b", 0.25, 0.1246, 0.43], ["B", "4b", 0.25, 0.3296, 0.8153], ["O", "4a", 0, 0, 0.0858], ["O", "4b", 0.25, 0.0454, 0.5723], ["O", "4b", 0.25, 0.3541, 0.6206], ["O", "8c", 0.0257, 0.4022, 0.2865], ["O", "8c", 0.1419, 0.1659, 0.3501], ["O", "8c", 0.1419, 0.3132, 0.916]], "relaxed_in": "r²SCAN", "starting_structure": "a measured one from the Crystallography Open Database"}, "ground_state": {"method": "r²SCAN", "program": "dft", "energy_above_hull_meV_per_atom": 0, "magnetic_order": "none"}, "notes_on_the_results": {"notes": ["Without the coupling, neither edge is a threefold level that lies clear of the other bands, so no split-off energy is given.", "Spins at the valence edge: the band's two branches lie within 1 meV of each other. Near the zone-boundary point k = (0, 1, 0) they have no splitting that is linear in k, or one with a coefficient under 0.05 eV Å.", "Spins at the conduction edge: the band's two branches lie within 1 meV of each other. Near Γ they have no splitting that is linear in k, or one with a coefficient under 0.05 eV Å."]}, "run_times": {"this_property": ["r²SCAN+SOC single point with band energies (34 atoms, 24 k-points, with a search for the band edges over many further k-points): 3.0 min on 16 vCPUs (AMD EPYC)."]}}